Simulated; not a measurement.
{"formula": "CaB3O3(OH)5·4H2O", "space_group": "P2_1/c", "property": "relaxed structure and ground state", "method": {"name": "revPBE", "program": "dft", "in_general": "The crystal is relaxed with density functional theory in a plane-wave PAW code, using revPBE, a GGA functional, with spin. DFT starts from a learned potential's guess (PET-MAD or PET-OMat) where that lies near the starting structure, and from the starting structure too where the guess goes far. A few collinear magnetic orders are tried wherever a moment survives, and the relaxation keeps the starting symmetry unless such an order lowers it. All this is at 0 K, for perfectly ordered crystals, without zero-point energy, spin–orbit coupling, a Hubbard U or long-range dispersion forces."}, "structure": {"cell": {"a": 8.55, "b": 12.715, "c": 10.959, "beta": 112.81}, "sites": [["Ca", "4e", 0.1671, 0.1246, 0.0361], ["H", "4e", 0.0149, 0.7043, 0.7645], ["H", "4e", 0.1585, 0.7478, -0.0027], ["H", "4e", 0.2089, -0.0319, 0.4365], ["H", "4e", 0.1914, 0.1336, 0.5939], ["H", "4e", 0.3006, 0.0802, 0.3187], ["H", "4e", 0.309, 0.6079, 0.6191], ["H", "4e", 0.3285, 0.62, 0.8226], ["H", "4e", 0.3714, 0.1752, 0.6087], ["H", "4e", 0.3073, 0.1224, 0.8391], ["H", "4e", 0.3477, 0.7404, 0.8053], ["H", "4e", 0.3554, 0.1996, 0.3288], ["H", "4e", 0.4083, 0.6085, 0.1606], ["H", "4e", 0.5086, 0.6159, 0.5534], ["B", "4e", 0.0128, 0.5411, 0.7499], ["B", "4e", 0.165, 0.605, 0.4144], ["B", "4e", 0.2121, 0.5618, 0.2082], ["O", "4e", -0.0122, 0.6501, 0.6963], ["O", "4e", 0.0274, 0.5262, 0.3682], ["O", "4e", 0.1024, 0.0222, 0.6787], ["O", "4e", 0.0813, 0.7031, 0.4351], ["O", "4e", 0.1931, 0.5237, 0.8436], ["O", "4e", 0.2484, 0.1902, 0.5667], ["O", "4e", 0.2448, 0.6247, 0.3172], ["O", "4e", 0.2927, 0.5795, 0.1204], ["O", "4e", 0.3007, 0.5664, 0.5413], ["O", "4e", 0.3559, 0.1343, 0.2816], ["O", "4e", 0.3801, 0.151, 0.9248], ["O", "4e", 0.3979, 0.6723, 0.798]], "relaxed_in": "revPBE", "starting_structure": "one from the Crystallography Open Database (Clark, Acta Crystallographica, 1959, doi:10.1107/S0365110X59000457), to which we added H by geometry", "before_relaxation": {"space_group": "P2_1/c", "cell": {"a": 8.405, "b": 12.06, "c": 10.63, "beta": 114}, "sites": [["Ca", "4e", 0.16, 0.129, 0.022], ["H", "4e", 0.0565, 0.7186, 0.7778], ["H", "4e", 0.154, 0.7328, 0.0218], ["H", "4e", 0.2016, 0.0012, 0.4505], ["H", "4e", 0.2063, 0.1214, 0.6147], ["H", "4e", 0.2621, 0.113, 0.2819], ["H", "4e", 0.3215, 0.5918, 0.6401], ["H", "4e", 0.3351, 0.6268, 0.8426], ["H", "4e", 0.3404, 0.1774, 0.5594], ["H", "4e", 0.3449, 0.0835, 0.882], ["H", "4e", 0.3817, 0.7485, 0.8033], ["H", "4e", 0.3879, 0.2204, 0.3163], ["H", "4e", 0.4121, 0.5927, 0.134], ["H", "4e", 0.4874, 0.6446, 0.5036], ["B", "4e", 0.024, 0.533, 0.768], ["B", "4e", 0.165, 0.608, 0.427], ["B", "4e", 0.211, 0.578, 0.206], ["O", "4e", 0.01, 0.652, 0.72], ["O", "4e", 0.018, 0.532, 0.361], ["O", "4e", 0.081, 0.01, 0.664], ["O", "4e", 0.088, 0.708, 0.457], ["O", "4e", 0.213, 0.514, 0.863], ["O", "4e", 0.216, 0.166, 0.54], ["O", "4e", 0.248, 0.631, 0.326], ["O", "4e", 0.29, 0.601, 0.123], ["O", "4e", 0.296, 0.56, 0.548], ["O", "4e", 0.356, 0.15, 0.264], ["O", "4e", 0.385, 0.149, 0.943], ["O", "4e", 0.414, 0.669, 0.812]]}}, "values": {"volume_Å3_per_atom": 9.47, "density_g_per_cm3": 1.68, "formation_energy_eV_per_atom": -1.441, "band_gap_eV": 5.1, "least_direct_gap_eV": 5.13, "magnetic_order": "none"}, "notes_on_the_results": {"notes": ["Relaxed CaB₃O₃(OH)₅·4H₂O: space group P2_1/c, 116 atoms in the primitive cell, 9.47 Å³ per atom, 1.68 g/cm³", "Neighbours: Ca has 8 O at 2.39 to 2.67 Å. H1 and H11 have 1 O at 0.98 Å, and face 1 O at 2.09 to 2.14 Å (O–H···O 169 to 173°). H2 has 1 O at 0.97 Å, and faces 1 O at 2.55 Å (O–H···O 163°). H3, H4, H6, H7, H8, H10, H12 and H13 have 1 O at 0.98 to 1.00 Å, and face 1 O at 1.76 to 2.00 Å (O–H···O 162 to 179°). H5 has 1 O at 1.01 Å, and faces 1 O at 1.69 Å (O–H···O 166°). H9 has 1 O at 0.97 Å, and faces 1 O at 2.32 Å (O–H···O 161°). B1 and B2 have 4 O at 1.48 to 1.51 Å. B3 has 3 O (1 at 1.37, 1 at 1.38 and 1 at 1.40 Å). O1, O4 and O9 have 1 H at 0.97 to 0.98 Å, 1 B at 1.49 to 1.51 Å and 1 Ca at 2.39 to 2.67 Å. O2 has 2 B at 1.48 Å (125° apart) and 2 Ca at 2.60 Å. O3 and O7 have 2 B at 1.37 to 1.50 Å (122° apart). O5 and O8 have 1 H at 0.98 Å and 1 B at 1.40 to 1.50 Å. O6, O10 and O11 have 2 H at 0.97 to 1.01 Å (105 to 106° apart) and 1 Ca at 2.44 to 2.58 Å. O12 has 2 H at 0.98 and 1.00 Å (104° apart).", "The strongest bonds, judged by their lengths, form separate Ca₂H₂₂B₆O₂₂ and H₂O groups, and the shortest contact between those is H–O at 1.76 Å. Between atoms other than H it is O–O at 2.75 Å.", "DFT ends in this structure both from the starting structure and from a learned potential's guess.", "Formation energy: −1.441 eV per atom, from fcc Ca (space group Fm-3m), H₂ molecules, α-rhombohedral B (space group R-3m) and O₂ molecules.", "Magnetism: no moments survive from a start with parallel spins.", "Band gap (revPBE): 5.10 eV, indirect, from the zone-boundary point k = (0.5, 0, 0) to Γ. The least direct gap is 5.13 eV, at Γ. Here k is in the reciprocal axes of the conventional cell."]}, "run_times": {"this_calculation": ["The learned potential PET-MAD, first guess at the structure, which DFT may not use (116 atoms): 77 s on 4 vCPUs (AMD EPYC).", "revPBE single point, 2 runs (116 atoms, 12 k-points, spin-polarised): 26 to 39 s each on 16 vCPUs (Intel Xeon).", "revPBE relaxation, 4 runs (116 atoms): from 25 s (40 k-points, 2 steps) to 56 s (6 k-points, 8 steps) on 16 vCPUs, summing to 2.7 min.", "revPBE single point with band energies, 2 runs (116 atoms, 12 k-points): 25 s (bands at 18 k-points) and 34 s (bands at 36 k-points) on 16 vCPUs.", "Together these used 82 vCPU-minutes."]}}